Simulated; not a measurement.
{"formula": "NbRhGa2", "space_group": "P4/mmm", "property": "electric field gradients and quadrupole couplings", "method": {"name": "r²SCAN", "program": "dft", "known_error": "In our tests on 74 crystals, 83 quadrupole couplings of various elements lay typically 10% from the measured ones, and within 25% four times in five, though small ones can be far off."}, "notes": ["The gradients are for atoms at rest. Vzz is the tensor's principal value of largest size. A coupling is the size of eQVzz/h, for the isotope's tabulated quadrupole moment Q (Stone, IAEA, INDC(NDS)-0833, 2021)."], "caution": "Some of these results are doubtful; see the notes after them.", "values": {"sites": {"Nb": {"Vzz_1e21_V_per_m2": 6.07, "asymmetry": 0.0, "isotope": "93Nb", "quadrupole_coupling_size_MHz": 47.0, "highest_NQR_line_MHz": 7.83}, "Rh": {"Vzz_1e21_V_per_m2": 4.17, "asymmetry": 0.0}, "Ga": {"Vzz_1e21_V_per_m2": -3.73, "asymmetry": 0.0, "Vzz_axis": "along c", "isotope": "69Ga", "quadrupole_coupling_size_MHz": 15.4, "highest_NQR_line_MHz": 7.71}}}, "structure": {"cell": {"a": 2.964, "c": 6.8}, "sites": [["Nb", "1a", 0, 0, 0], ["Rh", "1b", 0, 0, 0.5], ["Ga", "2h", 0.5, 0.5, 0.2778]], "relaxed_in": "r²SCAN", "starting_structure": "a calculated one from the Alexandria database"}, "ground_state": {"method": "r²SCAN", "program": "dft", "energy_above_hull_meV_per_atom": 72, "magnetic_order": "none"}, "notes_on_the_results": {"notes": ["By Löwdin's projections, Ga's p orbital along the axis of Vzz holds 0.79 electrons, and the two across it 0.72 each on average. These counts move charge from anions to cations, so they compare only between sites with like neighbours, and to about 0.03 electron. In our tests an imbalance of under 0.2 electron followed the gradient poorly.", "At Nb and Rh, a coarser mesh of k-points may change the gradient by up to a quarter, or by 0.04 × 10²¹ V/m² where it is small."]}, "run_times": {"this_property": ["r²SCAN single point with electric field gradients (4 atoms, 17,248 k-points): 18 s on 16 vCPUs (AMD EPYC).", "r²SCAN single point with electric field gradients (4 atoms, 6,272 k-points): 37 s on 4 vCPUs (Intel Xeon).", "r²SCAN single point (4 atoms, 3,388 k-points): 25 s on 4 vCPUs (Intel Xeon).", "Together these used 8.9 vCPU-minutes."]}}